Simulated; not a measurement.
{"layers_of": "C", "formula": "C", "series": "Only the coverage changes.", "face": "HfSi(210)", "about": "Part of a network of reactions for the thermal atomic layer deposition of HfSi on itself. The slab was cut from the crystal at rev-vdW-DF2's lattice (a = 6.878, b = 3.778, c = 5.234 Å), and is 6.0 Å thick, with its lowest 42% of atoms held and Si outermost. In rev-vdW-DF2 it had the lowest surface energy of 39 endings of 9 low-index faces that aren't polar, each in its smallest cell, at chemical potentials midway between those of the film's equilibria with its two neighbouring solids. In rev-vdW-DF2's tests of this slab with Cl, CO and an adatom, a finer k-mesh than the energies' moved an energy of adsorption by up to 0.004 eV (0.2%), a wider cell (where the site was the same) by 0.009 eV (0.5%), and more held layers by 0.07 eV (4.1%), where the percentages are of those energies' mean size.", "method": "Plane-wave PAW DFT in our DFT code. rev-vdW-DF2 made the structures and vibrations, from starts that learned potentials proposed, and r²SCAN+rVV10, optB88-vdW and RPBE are single points on those structures. optB88-vdW is close kin to rev-vdW-DF2, so their agreement shows little. RPBE has no dispersion, so it binds large fragments too weakly, to the slab and to each other. A star marks what is adsorbed. Energies are electronic, with no zero-point energy unless they say so. PET-MAD ran with D3 dispersion. The slab is Hf24Si24, with its lowest 20 atoms held, in a cell of 1.07 nm² by 20 Å, with a dipole correction. Its k-mesh is 2×2 shifted for structures and 3×3 for energies, which are extrapolated from a Gaussian smearing of 0.2 eV. Each energy had a search for lower electronic states. rev-vdW-DF2's also tested for a magnet, and the other methods have spin only where it found one. Each layer is the lowest that was found with every copy whole and touching the slab, and with no atom of the slab over about 1.8 Å from its site. It has to repeat with the cell, so an order that doesn't fit is missed. Copies may not come within bonding distance, of about 1.25 single bonds, except by metal, Si or B atoms, or as bare P. Nothing here tests a layer against breaking up, or against a compound of the film.", "known_errors": ["Against 9 binding energies of H, O and small molecules on Ru, Rh and Ir, derived from measurements, the mean absolute error was 0.33 eV (29% of the mean size) in rev-vdW-DF2, 0.49 (43%) in r²SCAN+rVV10, 0.33 (29%) in optB88-vdW and 0.29 (25%) in RPBE. In rev-vdW-DF2, all of them were too strong. RPBE's error is mostly that of NH₃ and two alkanes, which it binds too weakly or not at all. In rev-vdW-DF2, 7 differences between them of over 0.2 eV (0.61 on average) were 25% off, and 100% had the right sign. So rev-vdW-DF2 missed our pass mark (0.2 eV and 25%, with differences under 50% off and 85% right in sign). Trends between faces are barely tested. No measured case had a halogen, a precursor or a large ligand, or was on Mo or a compound.", "Against the 7 densest layers seen in vacuum on Ru and Rh, the mean absolute error was 0.10 of a layer (17% of the mean size) in rev-vdW-DF2, 0.14 (23%) in r²SCAN+rVV10, 0.10 (17%) in optB88-vdW and 0.08 (14%) in RPBE. Ours end where one more molecule binds by under 30 kT, partly at assumed temperatures, and Cl's and Br's were 56% and 31% too dense in rev-vdW-DF2, though slow sticking may limit the measured ones. Against 2 measured falls of binding with coverage on Ru, the mean absolute error was 0.18 eV (41% of the mean size) in rev-vdW-DF2, 0.15 (34%) in r²SCAN+rVV10, 0.18 (40%) in optB88-vdW and 0.07 (16%) in RPBE. So rev-vdW-DF2 met our pass mark (20% in the layers, and 0.2 eV and 50% in the falls). No measured case was of a large ligand, or on Mo or a compound.", "For 42 random fragments and faces, a search twice as long from another seed differed by 0.010 eV a copy on average over 216 counts (4% of their mean change with coverage), and 0.24 at worst, where no atom of the slab had moved by over 0.8 Å. Where one had, it was 0.037 eV a copy on average over 69 counts (11% of their mean change with coverage), and 0.23 at worst.", "In 54 random cases with no spin in the narrower cells, VASP's r²SCAN+rVV10 gave the changes in a copy's mean energy with coverage within 0.011 eV of this program's on average (2.4% of their mean size), and 0.05 eV at worst."], "search": "At each count the learned potential PET-MAD began 64 to 144 relaxations, of ordered and random arrangements and of changes to the lowest. Another learned potential also ranked the lowest, with short anneals. DFT relaxed up to 4 of each count, and a lower one may exist.", "reaction": "CH4(g) → C* + 2 H2(g)", "how_to_read": "A further copy's energy is the mean for those added since the row before. Structures have z from the clean slab's highest atom. Only the last listed copy vibrates, with everything else still, and it needn't be a typical one.", "clean_face_in_rev-vdW-DF2": {"sides_Å": [[11.48, 0.0], [-4.77, 9.32]], "repeats_of_its_smallest_cell": 2, "work_function_eV": 4.4, "highest_atoms_Å": "Si 4.94 3.32 -0.71; Si 2.56 7.98 -0.71; Si -0.15 2.08 -0.71; Si -2.54 6.73 -0.71; Hf 2.24 3.33 -0.88; Hf -0.15 7.99 -0.88; Hf 7.37 4.53 -0.87; Hf 4.98 9.19 -0.87; Hf 4.35 5.90 -0.44; Hf 6.74 1.24 -0.44; Hf -0.80 4.75 -0.43; Hf 1.59 0.09 -0.43; Si 1.60 5.85 -0.01; Si 3.99 1.19 -0.01; Si 6.65 7.20 0.00; Si 9.04 2.55 0.00"}, "layers": [{"copies": 1, "per_nm²": 0.9, "each_further_copy_eV": {"rev-vdW-DF2": 2.07, "r²SCAN+rVV10": 2.37, "optB88-vdW": 2.0, "RPBE": 2.54, "range": "0.54 eV, 24% of their mean size (0.37 eV without RPBE)", "signs": "agree"}, "in_rev-vdW-DF2": {"copies_by_their_bonds": {"C to 4 Hf and 1 Si": 1}, "bonds_to_the_slab_Å": {"C–Hf": "2.07 to 2.50", "C–Si": "1.82"}, "copies_under_a_slab_atom": 1, "mean_bader_charge_e": -2.12, "work_function_eV": 4.35, "largest_move_of_a_slab_atom_Å": 0.99, "the_last_copy's_wavenumbers_cm-1": "295 399 852", "structure_Å": "C 8.52 3.18 -0.27"}}, {"copies": 4, "per_nm²": 3.7, "mean_of_all_copies_eV": {"rev-vdW-DF2": 2.0, "r²SCAN+rVV10": 2.27, "optB88-vdW": 1.94, "RPBE": 2.5}, "in_rev-vdW-DF2": {"copies_by_their_bonds": {"C to 3 Hf and 2 Si": 2, "C to 4 Hf and 2 Si": 1, "C to 4 Hf and 1 Si": 1}, "bonds_to_the_slab_Å": {"C–Hf": "2.09 to 2.77", "C–Si": "1.82 to 2.00"}, "to_the_nearest_other_copy_Å": "4.39 to 5.05", "copies_under_a_slab_atom": 4, "mean_bader_charge_e": -2.25, "work_function_eV": 4.43, "largest_move_of_a_slab_atom_Å": 1.06, "the_last_copy_is_bonded": "C to 3 Hf and 2 Si", "the_last_copy's_wavenumbers_cm-1": "226 492 785", "structure_Å": "C 7.18 7.10 -0.67; C 9.37 1.63 -0.37; C 1.78 5.10 -0.21; C 5.00 1.20 -0.33"}}, {"copies": 6, "per_nm²": 5.6, "mean_of_all_copies_eV": {"rev-vdW-DF2": 1.98, "r²SCAN+rVV10": 2.22, "optB88-vdW": 1.93, "RPBE": 2.44}, "in_rev-vdW-DF2": {"copies_by_their_bonds": {"C to 4 Hf and 1 Si": 2, "C to 2 Hf and 2 Si": 2, "C to 4 Hf and 2 Si": 1, "C to 3 Hf and 2 Si": 1}, "bonds_to_the_slab_Å": {"C–Hf": "2.13 to 2.68", "C–Si": "1.84 to 1.98"}, "to_the_nearest_other_copy_Å": "2.94 to 3.96", "copies_under_a_slab_atom": 4, "mean_bader_charge_e": -2.18, "work_function_eV": 4.58, "largest_move_of_a_slab_atom_Å": 1.12, "the_last_copy_is_bonded": "C to 2 Hf and 2 Si", "the_last_copy's_wavenumbers_cm-1": "431 548 735", "structure_Å": "C 7.21 7.24 -0.65; C 9.45 1.64 -0.38; C 1.76 5.07 -0.32; C 3.41 1.04 -0.50; C 6.03 0.06 0.55; C 5.62 5.09 0.56"}}, {"copies": 8, "per_nm²": 7.5, "mean_of_all_copies_eV": {"rev-vdW-DF2": 2.01, "r²SCAN+rVV10": 2.22, "optB88-vdW": 1.97, "RPBE": 2.44}, "in_rev-vdW-DF2": {"copies_by_their_bonds": {"C to 2 Hf and 2 Si": 4, "C to 4 Hf and 1 Si": 3, "C to 3 Hf and 2 Si": 1}, "bonds_to_the_slab_Å": {"C–Hf": "2.14 to 2.62", "C–Si": "1.80 to 1.99"}, "to_the_nearest_other_copy_Å": "2.88 to 3.74", "copies_under_a_slab_atom": 5, "mean_bader_charge_e": -2.17, "work_function_eV": 4.66, "largest_move_of_a_slab_atom_Å": 1.45, "the_last_copy_is_bonded": "C to 4 Hf and 1 Si", "the_last_copy's_wavenumbers_cm-1": "317 521 718", "structure_Å": "C -0.65 6.77 0.43; C 8.98 3.12 -0.21; C 1.68 5.10 -0.40; C -0.36 0.90 0.50; C 5.66 5.06 0.38; C 7.64 7.04 -0.53; C 8.30 0.33 0.78; C 3.25 1.03 -0.49"}}, {"copies": 9, "per_nm²": 8.4, "mean_of_all_copies_eV": {"rev-vdW-DF2": 2.05, "r²SCAN+rVV10": 2.25, "optB88-vdW": 1.98, "RPBE": 2.44}, "in_rev-vdW-DF2": {"copies_by_their_bonds": {"C to 2 Hf and 2 Si": 5, "C to 4 Hf and 1 Si": 3, "C to 3 Hf and 2 Si": 1}, "bonds_to_the_slab_Å": {"C–Hf": "2.16 to 2.57", "C–Si": "1.80 to 1.97"}, "to_the_nearest_other_copy_Å": "2.87 to 3.20", "copies_under_a_slab_atom": 4, "mean_bader_charge_e": -2.18, "work_function_eV": 4.84, "largest_move_of_a_slab_atom_Å": 1.44, "the_last_copy_is_bonded": "C to 2 Hf and 2 Si", "the_last_copy's_wavenumbers_cm-1": "420 495 675", "structure_Å": "C -0.37 0.92 0.41; C 8.98 3.14 -0.43; C -0.67 6.77 0.37; C 1.68 5.07 -0.34; C 7.43 7.13 -0.41; C 5.68 5.02 0.46; C 3.37 1.05 -0.39; C 6.00 0.26 0.85; C 4.37 7.63 0.76"}}, {"copies": 10, "per_nm²": 9.4, "mean_of_all_copies_eV": {"rev-vdW-DF2": 2.17, "r²SCAN+rVV10": 2.36, "optB88-vdW": 2.12, "RPBE": 2.58}, "in_rev-vdW-DF2": {"copies_by_their_bonds": {"C to 2 Hf and 2 Si": 4, "C to 4 Hf and 1 Si": 2, "C to 3 Hf and 2 Si": 2, "C to 5 Hf and 2 Si": 1, "C to 2 Hf and 1 Si": 1}, "bonds_to_the_slab_Å": {"C–Hf": "2.07 to 2.71", "C–Si": "1.78 to 2.42"}, "to_the_nearest_other_copy_Å": "2.88 to 2.98", "copies_under_a_slab_atom": 5, "mean_bader_charge_e": -2.17, "work_function_eV": 4.55, "largest_move_of_a_slab_atom_Å": 1.71, "the_last_copy_is_bonded": "C to 2 Hf and 2 Si", "the_last_copy's_wavenumbers_cm-1": "364 720 768", "structure_Å": "C 1.64 5.89 -0.48; C -2.52 5.12 0.39; C 4.65 0.61 -0.31; C 3.17 8.23 0.44; C 2.61 2.24 1.01; C 6.04 6.72 -0.48; C 0.08 0.19 0.27; C 5.84 3.20 0.37; C 9.12 1.89 -0.55; C -0.10 3.40 0.39"}}, {"copies": 12, "per_nm²": 11.2, "mean_of_all_copies_eV": {"rev-vdW-DF2": 2.13, "r²SCAN+rVV10": 2.32, "optB88-vdW": 2.08, "RPBE": 2.54}, "in_rev-vdW-DF2": {"copies_by_their_bonds": {"C to 2 Hf and 2 Si": 4, "C to 2 Hf and 1 Si": 4, "C to 3 Hf and 2 Si": 4}, "bonds_to_the_slab_Å": {"C–Hf": "2.10 to 2.48", "C–Si": "1.78 to 1.99"}, "to_the_nearest_other_copy_Å": "2.92 to 2.96", "copies_under_a_slab_atom": 8, "mean_bader_charge_e": -2.11, "work_function_eV": 5.27, "largest_move_of_a_slab_atom_Å": 1.62, "the_last_copy_is_bonded": "C to 3 Hf and 2 Si", "the_last_copy's_wavenumbers_cm-1": "352 480 683", "structure_Å": "C 3.92 7.80 0.33; C 3.57 4.90 0.86; C 5.96 0.25 0.86; C -1.89 7.94 0.33; C 0.49 3.29 0.33; C -2.06 4.68 0.86; C 3.75 1.98 -0.47; C 7.16 6.54 -0.46; C 9.54 1.88 -0.46; C 6.31 3.14 0.33; C -4.45 9.34 0.86; C 1.37 6.64 -0.47"}}], "denser_layers": "With 13 copies PET-MAD's relaxations left no such layer: two copies came within bonding distance (32 starts). DFT didn't try that count. So the last row is where the search ended, and a real layer may saturate before or after it.", "unevenness": "In rev-vdW-DF2 these counts lie above patches of a thinner and a denser layer: 10 (0.90 eV a cell). Either the copies gather into islands, or the denser layer rebuilds the face, or the cell or the search missed a lower arrangement.", "doubts": ["Some of these results are doubtful; see the notes after them."], "notes_on_the_results": {"doubts": ["With 1, 4, 6, 8, 9, 10, 12 in the cell, atoms of the slab move by up to 1.7 Å, which the listed structures don't show. So those energies include a lifting of atoms or a rebuilding of the face, which wasn't searched for itself. They can lie several eV a cell above the lowest, so no further copy's energy is listed between such a row and the next."]}, "run_times": ["a search for a fragment's layers with the learned potential PET-MAD (62 atoms): 878 s on 16 vCPUs (AMD EPYC).", "anneals by molecular dynamics, and relaxations with a learned potential, and not DFT, 7 runs (49 to 60 atoms): 77 to 122 s each on one shared H100.", "relaxations with a learned potential, and not DFT, 7 runs (49 to 60 atoms): 1 to 2 s each on one shared H100.", "rev-vdW-DF2 relaxation of a slab in our DFT code, 26 runs (48 to 60 atoms): 44 to 775 s each on 16 vCPUs (AMD EPYC, Intel Xeon).", "rev-vdW-DF2 single point on a slab in our DFT code, with a search for lower electronic states, 9 runs (48 to 60 atoms): 19 to 1,293 s each on 16 vCPUs (AMD EPYC, Intel Xeon).", "r²SCAN+rVV10 single point on a slab in our DFT code, with a search for lower electronic states, 8 runs (48 to 60 atoms): 84 to 426 s each on 16 vCPUs (AMD EPYC, Intel Xeon).", "optB88-vdW single point on a slab in our DFT code, with a search for lower electronic states, 8 runs (48 to 60 atoms): 30 to 129 s each on 16 vCPUs (AMD EPYC, Intel Xeon).", "RPBE single point on a slab in our DFT code, with a search for lower electronic states, 8 runs (48 to 60 atoms): 22 to 144 s each on 16 vCPUs (AMD EPYC, Intel Xeon).", "rev-vdW-DF2 force constants of an adsorbate by finite differences in our DFT code, 7 runs (49 to 60 atoms): 46 to 208 s each on 16 vCPUs (AMD EPYC, Intel Xeon)."]}